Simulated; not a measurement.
{"formula": "K5ReO6", "space_group": "C2/m", "property": "band gap", "method": {"name": "HSE06, without phonons or spin–orbit coupling, but for the values that name the coupling", "program": "dft", "known_error": "In our tests on 25 oxides of early transition metals to which it gave 2 to 4 eV, HSE06 missed the measured gap, mostly an edge of absorption, by 0.4 eV on average, and was usually too wide."}, "notes": ["The change that spin–orbit coupling makes to the gap is from HSE06 made self-consistent with it.", "Coordinates of k are in the reciprocal axes of the conventional cell."], "structure": {"cell": {"a": 6.337, "b": 10.846, "c": 6.166, "beta": 110.65}, "sites": [["K", "2a", 0, 0, 0], ["K", "4g", 0, 0.3322, 0], ["K", "4h", 0, 0.1662, 0.5], ["Re", "2d", 0, 0.5, 0.5], ["O", "4i", 0.3195, 0, 0.6875], ["O", "8j", 0.1868, 0.3763, 0.6921]], "relaxed_in": "r²SCAN", "starting_structure": "a calculated one, made by putting other elements into a structure from the Materials Project or the Crystallography Open Database and relaxing it with the learned potential PET-OMat"}, "values": {"band_gap_eV": 3.82, "gap_type": "indirect, but nearly direct", "valence_top_at": "zone-boundary point k = (0, 1, 0.5)", "conduction_bottom_at": "zone-boundary point k = (0, 1, 0)", "least_direct_gap_eV": 3.84, "least_direct_gap_at": "zone-boundary point k = (0.5, 0.5, −0.5)", "band_gap_with_spin_orbit_eV": 3.74, "gap_type_with_spin_orbit": "direct, or nearly so", "least_direct_gap_with_spin_orbit_eV": 3.74}, "ground_state": {"method": "r²SCAN", "program": "dft", "energy_above_hull_meV_per_atom": 0, "band_gap_eV": 2.83, "band_gap_with_spin_orbit_eV": 2.75, "magnetic_order": "none"}, "run_times": {"this_property": ["HSE06 single point with band energies, 2 runs (12 atoms): 13 s (60 k-points, bands at 5 k-points) and 13 s (3×3×3 k-mesh, bands at 3 k-points) on 16 vCPUs.", "HSE06+SOC single point with band energies (12 atoms, 3×3×3 k-mesh, bands at 3 k-points): 81 s on 16 vCPUs (Intel Xeon).", "Together these used 29 vCPU-minutes."]}}